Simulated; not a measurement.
{"formula": "CuMoO4", "space_group": "P-1", "property": "band gap and magnetic moments under pressure", "method": {"name": "r²SCAN, from cells of slightly less and more volume with the shape and atoms relaxed, at 0 K", "program": "dft", "known_error": "In our tests of r²SCAN on nine mostly stiff crystals without moments, the gap's dE/d ln V was on average 1.0 eV from the measured one and its dE/dP 7 meV per GPa, though a soft crystal's error per GPa can be many times that, and those tests say nothing of a magnet's slopes."}, "notes": ["The remaining notes are on the crystal's structure and ground state.", "A real form can lie above another if it is made at high pressure or temperature. DFT can also misrank two forms, as r²SCAN puts rutile above anatase, and hcp Co above bcc.", "r²SCAN can choose the wrong magnetic order, or give one to a crystal that really has none."], "caution": "Some of these results are doubtful; see the notes after them.", "structure": {"cell": {"a": 6.279, "b": 8.024, "c": 9.734, "alpha": 103.87, "beta": 103.17, "gamma": 94.8}, "sites": [["Cu", "2i", 0.0722, 0.4723, 0.1669], ["Cu", "2i", 0.2171, 0.2353, 0.9349], ["Cu", "2i", 0.4049, 0.8044, 0.4949], ["Mo", "2i", 0.0833, 0.1211, 0.3893], ["Mo", "2i", 0.2859, 0.8773, 0.1493], ["Mo", "2i", 0.4334, 0.4603, 0.7249], ["O", "2i", 0.0044, 0.074, 0.7727], ["O", "2i", 0.0436, 0.2835, 0.3065], ["O", "2i", 0.0611, 0.7042, 0.0219], ["O", "2i", 0.1386, 0.8917, 0.5251], ["O", "2i", 0.1979, 0.4545, 0.7957], ["O", "2i", 0.2933, 0.024, 0.0496], ["O", "2i", 0.2912, 0.657, 0.3018], ["O", "2i", 0.3191, 0.2438, 0.5582], ["O", "2i", 0.3459, 0.412, 0.1147], ["O", "2i", 0.3748, 0.0314, 0.344], ["O", "2i", 0.3955, 0.6025, 0.6195], ["O", "2i", 0.4731, 0.2225, 0.8601]], "relaxed_in": "r²SCAN", "starting_structure": "a measured one from the Crystallography Open Database"}, "values": {"gap_slope_with_pressure_meV_per_GPa": null, "gap_slope_with_log_volume_eV": null, "least_direct_gap_slope_with_log_volume_eV": null, "log_moment_slope_with_log_volume": -0.03, "hydrostatic_bulk_modulus_GPa": 73.4}, "measured": ["Measured on CuMoO4 (α, P-1): bulk modulus 62 GPa (powder, third-order Birch-Murnaghan fit, B0' = 5.1, high-pressure XRD).", "Measured on CuMoO4 (γ, P-1): bulk modulus 68 GPa (third-order Birch-Murnaghan fit, B' = 3.1, high-pressure powder XRD)."], "ground_state": {"method": "r²SCAN", "program": "dft", "energy_above_hull_meV_per_atom": 16, "band_gap_eV": 1.16, "magnetic_order": "antiferromagnetic", "kind_of_order_is_decided_in_this_method": false}, "notes_on_the_results": {"notes": ["With 2% less and more volume (steps of 0.02 in ln V), and the shape and atoms relaxed, in the same magnetic order, the pressure changes by +1.69 and −1.25 GPa, which is a bulk modulus of 73.4 GPa. Each 1% of volume changes a by 0.07%, b by 0.62% and c by 0.46%, and the angles too.", "The r²SCAN gap changes by −77 meV when squeezed and by +63 meV when stretched. Those make no single slope. The squeezed side alone gives a dE/d ln V of 3.84 eV and the stretched side 3.16, and neither counts as a result.", "The least direct gap changes by −75 meV when squeezed and by +61 meV when stretched. Those make no single slope. The squeezed side alone gives a dE/d ln V of 3.73 eV and the stretched side 3.06, and neither counts as a result.", "The integral of the spin density's size, which is 0.16 μB per atom, changes by +0.03% when squeezed and by −0.09% when stretched, so d ln m/d ln V is −0.03.", "The remaining notes are on the crystal's structure and ground state.", "The crystal lies 16 meV per atom above another structure of this formula, a measured one (COD 1535336) in space group P-1 too but with its atoms arranged differently.", "The magnetic order is undecided, since the lowest states are too close to rank with confidence.", "The gap depends on the order: in r²SCAN and on the same k-points, another state, with a net moment of 0.3 μB per formula unit, has a gap that is 0.06 eV narrower.", "Without a U, the gap in r²SCAN of a compound with moments on an open d shell can be several times too narrow."]}, "run_times": {"this_property": ["r²SCAN relaxation in a fixed cell, 11 runs (36 atoms, 96 k-points, spin-polarised): from 3.7 min (3 steps) to 7.8 min (6 steps) on 16 vCPUs (AMD EPYC), summing to 69 min.", "r²SCAN single point with band energies, 3 runs (36 atoms, 96 k-points, spin-polarised): from 2.8 min (bands at 54 k-points) to 3.1 min (bands at 81 k-points) on 16 vCPUs (AMD EPYC), summing to 8.9 min.", "Together these used 21 vCPU-hours."]}}